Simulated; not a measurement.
{"material": "ZnO with In on 4.17% of the cation sites and compensating vacancies on 2.08% of the cation sites, stress-free", "wanted": "its permittivity, stiffness and piezoelectric constants", "series": ["ZnO with 2 X on cation sites and 1 cation vacancy, in a cell of 48 formula units, stress-free: the element X changes", "ZnO with 2n In on cation sites and n cation vacancies, in a cell of 48 formula units, stress-free: the number n changes"], "method": "Plane-wave PAW DFT in our DFT code, at 0 K, in a neutral periodic cell of 48 formula units, Zn45In2O48, with a smooth cutoff centred at 570 eV (510 in HSE06). Structures were searched with the learned potential PET-MAD, and relaxed on the forces of r²SCAN+rVV10. The cations are in one fixed quasi-random arrangement. Vacancies and guest anions are on the lowest sites that a search of the stress-free phase found. The cell's a and c are relaxed, and it keeps its hexagonal shape. Values in r²SCAN, PBEsol, LDA and HSE06 are each relaxed again in that functional, on its own lattice. Gaps are between the last filled and the first empty level on four k-points that include Γ, after a search for lower electronic states. Optical permittivities and Born charges are by perturbation theory, on k-points that our DFT code refines. The ions' harmonic response, the stiffness and the Berry phases are by finite differences on a shifted 2×2×2 k-mesh, and in HSE06 on those four points.", "definitions": "Permittivities are relative and at fixed strain, stiffnesses are at fixed field, and piezoelectric constants are the proper ones. All are those of one domain, with no part from moving walls, hopping defects or a change of phase. Axis 3 is c, from a cation to the anion that it bonds along c, and the tensors are averaged about it. d33f = e33/C33 and e31f = e31 − e33·C13/C33 are a clamped film's, kt² = e33²/(e33² + ε₀·ε33·C33), and the sound speed is the longitudinal one at open circuit. The effective polar frequency is that at which one vibration with all the Born charges' strength would give the ions' part of the permittivity. The shifts are means along axis 3, for a field or a strain along it, and linearity is tested only there. Coordinations are Hoppe's effective ones.", "known_errors": ["Mean errors of r²SCAN+rVV10 against measurements at room temperature, with marks that were set beforehand: undoped wurtzites' stiffness, 5% on 15 values (mark 10%); undoped wurtzites' piezoelectric constants, 17% on 6 values (mark 20%); undoped wurtzites' static permittivity, 8% on 5 values (mark 15%); d33 in wurtzite alloys other than AlScN, 57% on 4 values (mark 30%), which misses; their gain in d33, 37% on 6 changes with doping (mark 50%); wurtzites' optical permittivity, 12% on 11 values (mark 10%) and 37% on 5 changes with doping (mark 50%), which misses.", "For ZnO and its alloys alone, the sizes were off by these amounts: static permittivity +12 to +18% (2 values); constants e +9 to +43% (3 values); constants d +71 to +122% (2 values); stiffness −19 to +14% (5 values); optical permittivity +13 to +20% (7 values).", "Most alloys' measured values are films' or resonators', and laboratories differ by up to about half, so that error may not all be the method's. Strained films, GaN's piezoelectric constants and hosts other than AlN, GaN and ZnO weren't checked against measurements.", "Against denser k-meshes, in three alloys, the semilocal permittivities, stiffnesses and e33 moved by 0.2% at most, and the shears' e by under 2%.", "In 8 polar cells VASP, along our DFT code's patterns of shifts, differed on average by 12.6% in the ions' part of ε33, 1.2% in e33 and 0.3% in C33.", "In 12 nitride alloys, the standard deviation between two or three quasi-random arrangements was 0 to 8% in e33, 1 to 12% in d33f and 0 to 5% in ε33."], "doubts": ["Some of these results are doubtful; see the notes after them."], "phases": {"wurtzite": {"static_permittivity_33": {"r²SCAN+rVV10": 11.05, "r²SCAN": 11.06, "PBEsol": 12.07, "LDA": 11.61, "HSE06": 9.76}, "static_permittivity_11": {"r²SCAN+rVV10": 8.95, "r²SCAN": 9.03, "PBEsol": 10.4, "LDA": 9.74, "HSE06": 8.29}, "optical_permittivity_33": {"r²SCAN+rVV10": 4.5, "r²SCAN": 4.45, "PBEsol": 5.45, "LDA": 5.24, "HSE06": 3.79}, "optical_permittivity_11": {"r²SCAN+rVV10": 4.45, "r²SCAN": 4.4, "PBEsol": 5.47, "LDA": 5.23, "HSE06": 3.74}, "e33_C_per_m2": {"r²SCAN+rVV10": 1.9, "r²SCAN": 1.93, "PBEsol": 1.78, "LDA": 1.97, "HSE06": 1.53}, "e31_C_per_m2": {"r²SCAN+rVV10": -0.57, "r²SCAN": -0.52, "PBEsol": -0.55, "LDA": -0.56, "HSE06": -0.5}, "e15_C_per_m2": {"r²SCAN+rVV10": -0.52, "r²SCAN": -0.49, "PBEsol": -0.49, "LDA": -0.52, "HSE06": -0.42}, "d33_pm_per_V": {"r²SCAN+rVV10": 21.4, "r²SCAN": 22.4, "PBEsol": 20.4, "LDA": 21.5, "HSE06": 15.4}, "d31_pm_per_V": {"r²SCAN+rVV10": -8.8, "r²SCAN": -8.7, "PBEsol": -8.3, "LDA": -8.6, "HSE06": -6.3}, "d15_pm_per_V": {"r²SCAN+rVV10": -14.6, "r²SCAN": -13.2, "PBEsol": -14.0, "LDA": -14.5, "HSE06": -10.3}, "d33f_pm_per_V": {"r²SCAN+rVV10": 10.99, "r²SCAN": 12.01, "PBEsol": 10.87, "LDA": 11.25, "HSE06": 8.73}, "e31f_C_per_m2": {"r²SCAN+rVV10": -1.69, "r²SCAN": -1.68, "PBEsol": -1.57, "LDA": -1.73, "HSE06": -1.32}, "thickness_coupling_kt2_percent": {"r²SCAN+rVV10": 17.6, "r²SCAN": 19.2, "PBEsol": 15.3, "LDA": 17.7, "HSE06": 13.4}, "C33_GPa": {"r²SCAN+rVV10": 173, "r²SCAN": 161, "PBEsol": 163, "LDA": 175, "HSE06": 176}, "C11_GPa": {"r²SCAN+rVV10": 192, "r²SCAN": 192, "PBEsol": 185, "LDA": 200, "HSE06": 198}, "C12_GPa": {"r²SCAN+rVV10": 121, "r²SCAN": 117, "PBEsol": 112, "LDA": 124, "HSE06": 112}, "C13_GPa": {"r²SCAN+rVV10": 102, "r²SCAN": 97, "PBEsol": 94, "LDA": 104, "HSE06": 93}, "C44_GPa": {"r²SCAN+rVV10": 35, "r²SCAN": 37, "PBEsol": 35, "LDA": 36, "HSE06": 41}, "sound_speed_along_c_km_per_s": {"r²SCAN+rVV10": 6.03, "r²SCAN": 5.9, "PBEsol": 5.8, "LDA": 5.98, "HSE06": 5.99}, "gap_eV": {"r²SCAN+rVV10": 0.94, "r²SCAN": 0.94, "PBEsol": 0.41, "LDA": 0.51, "HSE06": 2.11}, "lattice_constants_A": {"r²SCAN+rVV10": [3.246, 5.172], "r²SCAN": [3.256, 5.196], "PBEsol": [3.248, 5.205], "LDA": [3.207, 5.137], "HSE06": [3.268, 5.219]}, "what_explains_them_in_r²SCAN+rVV10": {"c_over_a": 1.593, "mean_u": 0.3837, "least_and_most_buckling_of_a_column_A": [0.5, 0.64], "volume_per_cation_site_A3": 23.59, "density_g_per_cm3": 5.777, "by_element": {"Zn": {"coordination": 4.0, "bond_A": 1.967, "bader_charge_e": 1.29, "born_charge_11_33_e": [2.09, 2.13], "shift_against_O_pm_per_MV_per_cm": 0.34, "shift_against_O_pm_per_percent_of_strain": 1.42}, "In": {"coordination": 4.0, "bond_A": 2.066, "bader_charge_e": 1.86, "born_charge_11_33_e": [2.9, 3.24], "shift_against_O_pm_per_MV_per_cm": 1.24, "shift_against_O_pm_per_percent_of_strain": 6.19}, "O": {"coordination": 3.9, "bond_A": 1.97, "bader_charge_e": -1.29, "born_charge_11_33_e": [-2.08, -2.14]}}, "largest_shear_stress_that_the_held_shape_leaves_GPa": 0.2, "vacancies'_and_guest_anions'_sites": [{"what": "cation vacancy", "bonded_sites": ["O", "O", "O", "O"], "nearest_dopant_A": 3.2}], "effective_polar_frequency_11_33_per_cm": [396, 337], "ions'_part_of_the_permittivity_33": {"linear": 6.55, "between fields of ±1 MV/cm": 6.55}, "with_the_ions_clamped": {"e33_C_per_m2": -0.64, "C33_GPa": 302}, "ions'_part_of_e33_C_per_m2": {"linear": 2.54, "between strains of ±0.5%": 2.54}}}}, "changes": {"from": "ZnO, stress-free", "the wurtzite phase's static permittivity along c": {"r²SCAN+rVV10": 1.53, "r²SCAN": 1.41, "PBEsol": 1.21, "LDA": 1.5, "HSE06": 0.72, "methods_agree_on_the_sign": "yes"}, "the wurtzite phase's e33, in C/m²": {"r²SCAN+rVV10": 0.57, "r²SCAN": 0.67, "PBEsol": 0.53, "LDA": 0.65, "HSE06": 0.37, "methods_agree_on_the_sign": "yes"}, "the wurtzite phase's d33 with its plane clamped, in pm/V": {"r²SCAN+rVV10": 5.04, "r²SCAN": 6.3, "PBEsol": 5.12, "LDA": 5.74, "HSE06": 3.43, "methods_agree_on_the_sign": "yes"}, "the wurtzite phase's thickness coupling kt², in %": {"r²SCAN+rVV10": 9.0, "r²SCAN": 11.4, "PBEsol": 8.4, "LDA": 10.2, "HSE06": 6.3, "methods_agree_on_the_sign": "yes"}, "the wurtzite phase's C33, in GPa": {"r²SCAN+rVV10": -50, "r²SCAN": -60, "PBEsol": -54, "LDA": -64, "HSE06": -43, "methods_agree_on_the_sign": "yes"}}, "r²SCAN+rVV10_structure_of_the_wurtzite_phase": {"cell_A": [[9.737, 0.0, 0.0], [0.0, 11.243, 0.0], [0.0, 0.0, 10.344]], "fractional_positions": {"Zn": "0.0017 0.0007 0.9972; 0.1671 0.2489 0.9974; 0.9988 0.1670 0.2483; 0.1625 0.4186 0.2508; 0.0017 0.0005 0.5026; 0.1648 0.2522 0.5028; 0.0003 0.1664 0.7502; 0.1674 0.4154 0.7518; 0.9998 0.4991 0.0008; 0.1665 0.7511 0.9974; 0.0001 0.6655 0.2526; 0.1594 0.9141 0.2406; 0.9987 0.4983 0.5030; 0.1644 0.7453 0.5033; 0.0011 0.6660 0.7515; 0.1740 0.9191 0.7521; 0.3409 0.9977 0.0231; 0.5004 0.2488 0.9973; 0.3308 0.1773 0.2404; 0.4973 0.4171 0.2506; 0.5047 0.2539 0.5028; 0.3345 0.1616 0.7516; 0.4986 0.4159 0.7523; 0.3323 0.5008 0.0035; 0.4937 0.7557 0.9937; 0.3256 0.6681 0.2516; 0.3324 0.4982 0.5001; 0.4993 0.7426 0.5097; 0.3314 0.6642 0.7506; 0.5006 0.9193 0.7439; 0.6639 0.9988 0.0038; 0.8318 0.2477 0.0028; 0.6622 0.1621 0.2483; 0.8332 0.4141 0.2515; 0.6754 0.9997 0.4977; 0.8343 0.2476 0.4986; 0.6682 0.1662 0.7501; 0.8346 0.4145 0.7527; 0.6661 0.4985 0.9983; 0.8365 0.7534 0.9958; 0.8307 0.9255 0.2499; 0.6692 0.4955 0.5065; 0.8366 0.7517 0.5059; 0.6679 0.6660 0.7567; 0.8352 0.9181 0.7502", "In": "0.3460 0.9957 0.4596; 0.6578 0.6789 0.2476", "O": "0.9986 0.0027 0.1875; 0.1608 0.2552 0.1882; 0.0025 0.1656 0.4408; 0.1650 0.4173 0.4420; 0.0043 0.9994 0.6925; 0.1687 0.2487 0.6929; 0.9992 0.1677 0.9402; 0.1667 0.4167 0.9420; 0.9961 0.5012 0.1919; 0.1610 0.7482 0.1884; 0.9982 0.6642 0.4431; 0.1598 0.9094 0.4365; 0.0004 0.4992 0.6934; 0.1666 0.7512 0.6930; 0.0000 0.6657 0.9417; 0.1731 0.9191 0.9436; 0.3213 0.0085 0.2121; 0.5011 0.2541 0.1886; 0.3351 0.1785 0.4366; 0.5017 0.4193 0.4418; 0.3345 0.0004 0.6740; 0.4996 0.2495 0.6928; 0.3336 0.1622 0.9433; 0.4983 0.4172 0.9428; 0.3301 0.4993 0.1943; 0.4825 0.7440 0.1793; 0.3325 0.6655 0.4434; 0.5207 0.9030 0.4541; 0.3330 0.4984 0.6905; 0.5004 0.7472 0.6995; 0.3298 0.6648 0.9394; 0.4969 0.9208 0.9352; 0.6745 0.0045 0.1868; 0.8315 0.2506 0.1932; 0.6661 0.1668 0.4415; 0.8336 0.4151 0.4426; 0.6704 0.0010 0.6904; 0.8347 0.2499 0.6896; 0.6667 0.1671 0.9394; 0.8330 0.4156 0.9432; 0.6668 0.4993 0.1920; 0.8396 0.7553 0.1897; 0.6704 0.6634 0.4480; 0.8403 0.9145 0.4411; 0.6671 0.4993 0.6962; 0.8334 0.7493 0.6951; 0.6669 0.6679 0.9486; 0.8346 0.9181 0.9394"}}, "notes_on_the_results": {"doubts": ["In PBEsol and LDA the wurtzite phase's gap is under 0.6 eV, where a functional's error in the gap can weigh heavily on the responses."]}, "run_times": ["one phase's search with PET-MAD, and its r²SCAN+rVV10 relaxations in our DFT code, 2 runs (95 atoms): 837 to 1,142 s each on 8 vCPUs (AMD EPYC, Intel Xeon).", "r²SCAN+rVV10 relaxations and responses to fields and strains, for 1 phase, in our DFT code (95 atoms): 9,697 s on 16 vCPUs (AMD EPYC).", "the phases relaxed again in r²SCAN, in our DFT code, with steps from PET-MAD (95 atoms): 112 s on 8 vCPUs (Intel Xeon).", "r²SCAN relaxations and responses to fields and strains, for 1 phase, in our DFT code (95 atoms): 3,090 s on 16 vCPUs (Intel Xeon).", "the phases relaxed again in PBEsol, in our DFT code, with steps from PET-MAD (95 atoms): 129 s on 8 vCPUs (Intel Xeon).", "PBEsol relaxations and responses to fields and strains, for 1 phase, in our DFT code (95 atoms): 1,997 s on 16 vCPUs (AMD EPYC).", "the phases relaxed again in LDA, in our DFT code, with steps from PET-MAD (95 atoms): 41 s on 8 vCPUs (AMD EPYC).", "LDA relaxations and responses to fields and strains, for 1 phase, in our DFT code (95 atoms): 3,858 s on 16 vCPUs (Intel Xeon).", "HSE06 relaxations and responses to fields and strains, for 1 phase, in our DFT code (95 atoms): 14,550 s on 16 vCPUs (Intel Xeon)."]}